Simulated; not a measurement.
{"formula": "BaYAgF6", "space_group": "P-31c", "property": "electronic permittivity and Born charges", "method": {"name": "HSE06 perturbation theory, with the ions held, on the structure from r²SCAN", "program": "dft", "known_error": "In our tests of HSE06 on 19 crystals without moments, the electronic permittivity was typically 2% from the measured one, and at worst 35% too low."}, "notes": ["The indices and the reflectance, at normal incidence, hold well below the gap and above the vibrations, and the polarisability is by Clausius and Mossotti's relation. A single permittivity is a mean over directions, and the single index and the reflectance follow from the mean electronic permittivity. The principal indices are listed lowest first, and the birefringence is their spread.", "Tensors have x along a and y in the plane of a and b, and a Born tensor is that of the atom at its site's listed position, with a row for each direction of the field.", "The structure's stability wasn't tested in HSE06.", "The remaining notes are on the crystal's structure and ground state.", "r²SCAN puts Cu's and Ag's filled d levels too high, so such a compound's gap is typically 1 to 2 eV too narrow, and can close."], "structure": {"cell": {"a": 6.034, "c": 11.057}, "sites": [["Ag", "2c", "1/3", "2/3", 0.25], ["Ba", "2b", 0, 0, 0], ["Y", "2d", "2/3", "1/3", 0.25], ["F", "12i", 0.0359, 0.3664, 0.6393]], "relaxed_in": "r²SCAN", "starting_structure": "a calculated one from the Alexandria database"}, "values": {"electronic_permittivity": 2.1, "refractive_index": 1.45, "principal_refractive_indices": [1.431, 1.46, 1.46], "birefringence": 0.029, "reflectance_below_the_gap": 0.034, "electronic_polarisability_Å3_per_formula_unit": 11.2, "electronic_permittivity_tensor": [[2.13, 0, 0], [0, 2.13, 0], [0, 0, 2.05]], "born_charges_e": [{"site": "Ag", "mean": 1.26, "tensor": [[1.37, 0, 0], [0, 1.37, 0], [0, 0, 1.05]]}, {"site": "Ba", "mean": 2.63, "tensor": [[2.55, -0.04, 0], [0.04, 2.55, 0], [0, 0, 2.8]]}, {"site": "Y", "mean": 3.53, "tensor": [[3.73, 0, 0], [0, 3.73, 0], [0, 0, 3.12]]}, {"site": "F", "mean": -1.24, "tensor": [[-1.18, -0.13, 0.09], [-0.13, -1.37, -0.5], [0.1, -0.5, -1.16]]}]}, "ground_state": {"method": "r²SCAN", "program": "dft", "energy_above_hull_meV_per_atom": 131, "magnetic_order": "none"}, "run_times": {"this_property": ["HSE06 single point (18 atoms, 12 k-points): 15 s on 16 vCPUs (AMD EPYC).", "HSE06 DFPT permittivity and Born charges with their ground state (18 atoms, 12 k-points, further k-points of its own for the field's response): 43 s on 16 vCPUs (AMD EPYC).", "Together these used 15 vCPU-minutes."]}}